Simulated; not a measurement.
{"formula": "Cd5PoS4", "space_group": "I-4m2", "property": "spin–orbit splittings at the band edges", "method": {"name": "r²SCAN with spin–orbit coupling", "program": "dft", "known_error": "In our tests on 11 semiconductors with no atom heavier than tellurium, r²SCAN's split-off energies were typically 5% under the measured ones (in Carrier and Wei, arXiv:cond-mat/0403409), while its gaps are usually too narrow, and its spin splittings have had only one test against measurement (Sakano et al., arXiv:1205.3005)."}, "notes": ["The bands, and so the gap, were made self-consistent with spin–orbit coupling, with no atom moved.", "The remaining notes are on the crystal's structure and ground state.", "Nearly all the compounds of Po from which the hull is built are copies of like elements' compounds, so a missing competing phase is likelier than usual.", "Without spin–orbit coupling, the gap in r²SCAN+rVV10 of a compound of Pb, Bi or Po can be far wider than the real one, as it is in PbTe and Bi₂Te₃.", "With spin–orbit coupling a gap in r²SCAN+rVV10 is usually too narrow, so it needn't be nearer the real one than the gap without."], "structure": {"cell": {"a": 4.279, "c": 29.746}, "sites": [["Cd", "2a", 0, 0, 0], ["Cd", "4e", 0, 0, 0.1867], ["Cd", "4e", 0, 0, 0.4072], ["Po", "2c", 0, 0.5, 0.25], ["S", "4f", 0, 0.5, 0.0464], ["S", "4f", 0, 0.5, 0.6395]], "relaxed_in": "r²SCAN+rVV10", "starting_structure": "a guess, made by putting other elements into another crystal's structure, with its cell estimated from like compounds, by learned potentials and a fit to DFT's volumes"}, "values": {"r²SCAN_gap_without_the_coupling_eV": 0.21, "r²SCAN_gap_with_the_coupling_eV": 0.0}, "ground_state": {"method": "r²SCAN+rVV10", "program": "dft", "energy_above_hull_meV_per_atom": 35, "magnetic_order": "none"}, "notes_on_the_results": {"notes": ["With the coupling any gap is under 0.05 eV in this functional, so there are no band edges to tell of.", "HSE06 with the coupling keeps a gap, of 0.06 eV."]}, "run_times": {"this_property": ["r²SCAN single point, 2 runs (10 atoms): 15 s (49 k-points) and 35 s (144 k-points) on 4 vCPUs (Intel Xeon).", "r²SCAN single point with band energies, 3 runs (10 atoms, 100 k-points): from 34 s (bands at 3 k-points) to 78 s (bands at 62 k-points) on 4 vCPUs (Intel Xeon), summing to 2.6 min.", "r²SCAN+SOC single point with band energies (10 atoms, 81 k-points, with a search for the band edges over many further k-points): 8.6 min on 16 vCPUs (Intel Xeon).", "Together these used 2.5 vCPU-hours."]}}